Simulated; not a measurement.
{"material": "amorphous Sn₁₃Se₈₇", "family": "selector and phase-change alloys", "design": {"base": "Se", "second": "Sn", "second_percent": 13, "third": null, "third_percent": 0, "fourth": null, "fourth_percent": 0}, "nominal_atomic_percent": {"Se": 87.0, "Sn": 13.0}, "method": "One cell of this glass, which learned potentials quenched from the melt and DFT then relaxed. One cell's values scatter about the glass's. The melts were cooled under a load, which was chosen to bring six trial glasses near their measured densities. So fast a quench leaves more disorder than a real glass has, and the composition may really crystallise or unmix. VASP then calculated the cells in r²SCAN+rVV10 at one k-point, without spin. A cell counts as relaxed if no force is over 0.15 eV/Å. A learned potential proposes how the ions follow a strain or a field, and directions in which it slides are pinned. That can leave one cell's modulus a fifth too high. The moduli are Voigt's averages, an upper bound. Neighbours are counted within 0.4 Å of the sum of their covalent radii but not across four-membered rings, and their means are over the atoms. The mean bond length averages each kind of bond's median. The formation energy is from the elements' crystals and molecules, whose runs had their own cutoff and k-meshes, with no correction. The electrons' responses are plain r²SCAN's. The spectrum is of independent electrons on a finer mesh, with the empty bands raised by HSE06's shift. Tauc's line is fitted where α is 100,000 to 400,000 per cm. The index is at 1550 nm, from that spectrum alone. The index leaves out the defects' absorption, below the Tauc gap or under 0.25 eV in r²SCAN. A nearly gapless cell's index can be a fifth from the others'.", "check_against_measurements": {"summary": "Against measurements on chalcogenide films and glasses, this method's mean error, and its root-mean-square error in a change, were: density 3% low and 4% (32 cases, and 1 with no value); Young's modulus 14% low and 20% (32 cases); index 7% high and 11% (18 cases); dielectric constant κ 4% high and 24% (8 cases, and 2 with no value); Tauc gap 22% low and 29% (27 cases). Over amorphous materials of all sorts, they were 1% high and 2% for 50 bond lengths, and 1% high and 13% for 53 coordination numbers. Between like materials the Tauc gap did no better than predicting no change. There were too few cases to judge dielectric constant κ. No formation energy or thermal conductivity was compared.", "properties": {"density": {"bar": "met", "least_change_taken_as_resolved": "10%"}, "Young's modulus": {"bar": "missed, with an error in a change of 20%, against a bar of 13% and 44% for predicting no change", "least_change_taken_as_resolved": "22%"}, "refractive index": {"bar": "missed, with an error in a change of 11%, against a bar of 3.5% and 22% for predicting no change", "least_change_taken_as_resolved": "13%"}, "mean bond length": {"bar": "missed, with an error in a change of 2.7% among films, against a bar of 2% and 22% for predicting no change", "least_change_taken_as_resolved": "4%"}, "mean coordination number": {"bar": "missed, with an error in a change of 13% (15% among films), against a bar of 10% and 69% for predicting no change", "least_change_taken_as_resolved": "17%"}}, "failed": {"Tauc gap, between like materials": "an error in a change of 29%, against a bar of 9% and 24% for predicting no change"}}, "atoms_in_the_cell": {"Se": 87, "Sn": 13}, "density_g_per_cm3": 4.414, "youngs_modulus_gpa": 14.821, "mean_coordination": 2.26, "mean_bond_length_angstrom": 2.46, "formation_energy_ev_per_atom": -0.045, "static_dielectric_constant": 9.374, "refractive_index": 2.693, "tauc_gap_ev": 1.515, "bulk_modulus_gpa": 11.094, "shear_modulus_gpa": 5.801, "electronic_dielectric_constant": 7.101, "hse06_gap_between_levels_at_gamma_ev": 1.605, "failures": [], "structure_from_the_learned_potential": {"cubic_cell_side_angstrom": 14.629, "positions_angstrom": {"Se": [[9.643, 3.973, 9.954], [1.375, 10.652, 0.517], [2.366, 13.547, 2.427], [13.831, 14.023, 12.467], [2.535, 6.783, 9.673], [6.89, 2.886, 5.409], [7.999, 10.165, 10.533], [3.307, 2.861, 4.245], [13.251, 0.215, 2.153], [1.117, 12.423, 9.219], [7.242, 12.853, 8.355], [4.038, 4.752, 3.064], [4.634, 11.047, 10.062], [2.233, 1.918, 2.362], [10.214, 10.485, 10.023], [7.326, 13.292, 12.395], [1.111, 10.238, 5.068], [2.352, 2.187, 12.688], [12.324, 6.613, 5.963], [11.698, 0.609, 6.074], [0.679, 0.322, 6.073], [6.614, 1.312, 1.522], [14.449, 8.962, 3.487], [2.643, 3.499, 8.965], [5.692, 13.853, 1.04], [4.067, 0.753, 13.365], [4.509, 9.456, 11.89], [7.41, 10.557, 3.166], [13.122, 11.884, 6.37], [10.319, 0.591, 13.38], [3.498, 4.154, 12.042], [0.453, 3.851, 8.229], [6.053, 9.352, 6.505], [10.817, 8.644, 13.766], [9.404, 14.024, 11.591], [10.762, 8.111, 4.979], [4.233, 13.883, 3.778], [11.1, 13.079, 6.789], [13.649, 10.131, 12.469], [14.571, 7.325, 0.17], [5.51, 5.917, 6.5], [8.973, 11.644, 4.636], [4.958, 11.079, 5.338], [7.84, 7.928, 11.415], [11.852, 1.804, 8.095], [12.508, 13.918, 10.553], [7.978, 11.331, 13.562], [10.69, 5.662, 11.115], [2.879, 11.188, 2.152], [13.976, 4.207, 10.273], [7.606, 6.506, 7.408], [1.812, 6.385, 6.026], [13.67, 0.857, 9.175], [1.251, 5.848, 13.513], [9.741, 2.707, 3.614], [10.328, 4.121, 5.401], [6.552, 2.078, 11.331], [3.221, 11.593, 6.922], [11.125, 13.455, 0.067], [12.084, 4.615, 12.764], [7.309, 4.061, 10.413], [4.512, 0.65, 7.796], [4.624, 4.658, 14.017], [13.085, 7.767, 7.827], [5.576, 7.669, 10.827], [13.877, 11.095, 8.393], [4.024, 8.466, 3.256], [12.985, 2.091, 0.759], [8.478, 5.806, 13.858], [5.997, 8.864, 0.367], [11.277, 5.986, 2.164], [9.889, 13.576, 2.053], [5.135, 3.653, 6.939], [13.363, 8.374, 10.956], [10.254, 9.638, 7.805], [8.497, 3.654, 0.088], [2.239, 9.029, 9.114], [2.972, 1.207, 9.482], [4.03, 13.041, 11.056], [6.949, 0.598, 5.429], [8.306, 0.02, 7.35], [9.847, 9.204, 1.208], [1.997, 5.371, 2.068], [2.64, 11.776, 13.308], [13.678, 3.591, 4.488], [4.283, 7.464, 1.119], [7.127, 6.318, 3.354]], "Sn": [[0.198, 1.42, 3.805], [1.752, 7.323, 3.684], [7.983, 7.405, 1.202], [0.654, 12.0, 11.714], [12.143, 6.544, 14.471], [6.182, 2.578, 13.889], [7.775, 12.322, 1.286], [3.062, 14.05, 6.061], [8.116, 10.832, 6.939], [11.942, 3.557, 2.6], [8.923, 6.306, 5.161], [0.813, 8.556, 7.018], [0.43, 6.391, 11.143]]}}, "structure_relaxed_by_dft": {"cubic_cell_side_angstrom": 14.683, "positions_angstrom": {"Se": [[9.251, 3.862, 10.079], [1.245, 10.464, 0.8], [2.314, 13.648, 2.391], [13.916, 13.934, 12.642], [2.443, 6.664, 9.744], [7.28, 2.94, 5.856], [8.268, 10.323, 10.694], [3.617, 2.972, 4.19], [13.521, 0.407, 2.096], [1.158, 12.226, 9.448], [7.193, 12.82, 8.382], [4.147, 4.96, 3.015], [5.235, 11.689, 11.626], [2.522, 1.988, 2.338], [10.44, 10.458, 9.942], [7.721, 13.439, 12.584], [1.109, 10.216, 5.151], [1.999, 1.856, 12.382], [12.318, 6.588, 5.998], [11.692, 0.612, 6.322], [0.739, 0.407, 6.009], [6.111, 1.186, 1.612], [14.473, 8.966, 3.556], [2.52, 3.642, 8.764], [5.635, 13.731, 0.773], [3.185, 14.667, 12.99], [4.244, 9.49, 11.751], [7.51, 10.761, 3.188], [13.268, 11.956, 6.542], [10.625, 0.793, 13.299], [3.447, 3.748, 12.018], [0.274, 3.832, 8.151], [6.127, 9.399, 6.417], [10.772, 8.566, 13.65], [9.753, 14.078, 11.611], [10.887, 8.167, 4.879], [4.227, 13.846, 3.721], [11.207, 13.092, 6.981], [13.56, 10.076, 12.562], [14.492, 7.066, 0.089], [5.698, 5.993, 6.356], [9.048, 11.863, 4.692], [4.973, 11.163, 5.352], [7.64, 8.06, 11.164], [11.964, 1.719, 8.384], [12.734, 13.78, 10.632], [8.411, 11.478, 13.77], [10.433, 5.595, 11.056], [2.75, 11.207, 2.389], [13.89, 4.126, 10.22], [7.806, 6.598, 7.278], [1.85, 6.357, 5.985], [13.862, 0.684, 9.252], [0.996, 5.516, 13.449], [10.039, 2.6, 3.518], [10.358, 4.112, 5.3], [6.69, 1.773, 11.898], [3.28, 11.675, 7.024], [11.2, 13.818, 0.166], [11.858, 4.533, 12.669], [6.983, 3.788, 10.728], [4.604, 0.765, 7.548], [4.286, 4.29, 14.126], [13.136, 7.727, 7.865], [5.564, 8.344, 10.135], [13.952, 10.977, 8.52], [3.974, 8.587, 3.183], [13.333, 2.291, 0.681], [8.257, 5.955, 13.989], [6.005, 9.253, 0.379], [11.324, 6.028, 2.136], [9.811, 14.127, 2.024], [5.25, 3.763, 6.946], [13.311, 8.34, 10.987], [10.261, 9.605, 7.722], [8.347, 3.99, 0.592], [2.207, 8.931, 9.167], [3.05, 1.366, 9.2], [3.829, 13.421, 10.904], [7.316, 0.657, 5.498], [8.402, 14.595, 7.516], [10.029, 9.248, 1.096], [2.069, 5.442, 1.995], [2.547, 11.307, 13.619], [13.912, 3.745, 4.447], [4.317, 7.714, 0.971], [7.116, 6.628, 3.34]], "Sn": [[0.434, 1.59, 3.738], [1.764, 7.342, 3.653], [7.935, 7.718, 1.168], [0.648, 11.85, 11.951], [12.016, 6.434, 14.394], [6.36, 2.743, 14.256], [7.869, 12.557, 1.339], [3.069, 14.07, 5.995], [8.16, 10.897, 6.916], [12.185, 3.64, 2.546], [9.037, 6.375, 4.99], [0.825, 8.468, 7.044], [0.284, 6.305, 11.111]]}}, "run_times": ["melt and quench on a learned NEP in LAMMPS, and an anneal on PET-MAD-S 1.6, 6 runs (100 atoms): 993 to 1,337 s each on 4 vCPUs (AMD EPYC, Intel Xeon).", "r²SCAN+rVV10 relaxation in VASP, 6 runs (100 atoms): 305 to 1,516 s each on 16 vCPUs (AMD EPYC, Intel Xeon).", "r²SCAN response to a field in VASP, with no result: 118 s on 16 vCPUs (AMD EPYC).", "r²SCAN+rVV10 elastic constants in VASP, 6 runs (100 atoms): 711 to 1,106 s each on 16 vCPUs (AMD EPYC, Intel Xeon).", "HSE06 levels in VASP, 4 runs (100 atoms): 170 to 297 s each on 16 vCPUs (AMD EPYC, Intel Xeon).", "r²SCAN optical spectrum in VASP, 4 runs (100 atoms): 382 to 785 s each on 16 vCPUs (AMD EPYC).", "r²SCAN response to a field in VASP, 3 runs (100 atoms): 1,708 to 2,607 s each on 16 vCPUs (AMD EPYC).", "r²SCAN+rVV10 force constants in VASP, 3 runs (100 atoms): 370 to 647 s each on 16 vCPUs (AMD EPYC)."]}